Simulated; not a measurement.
{"formula": "Mo2CrGa", "space_group": "Ama2", "property": "electric field gradients and quadrupole couplings", "method": {"name": "r²SCAN", "program": "dft", "known_error": "In our tests on 74 crystals, none a known magnet or with a U, 83 quadrupole couplings lay typically 10% from the measured ones, but small ones can be far off, and in four salts with nearly degenerate d orbitals Fe's Mössbauer splittings were mostly 1.6 to 3 times too large."}, "notes": ["The gradients are for atoms at rest. Vzz is the tensor's principal value of largest size. A coupling is the size of eQVzz/h, for the isotope's tabulated quadrupole moment Q (Stone, IAEA, INDC(NDS)-0833, 2021). A site's number counts its element's sites in the structure's order.", "The gradients are those of the magnetic state, whose order, uneven filling of the orbitals or slight distortion can give a site a gradient or an asymmetry that the structure's symmetry forbids. Where it makes a site's atoms differ, the largest is given. An NQR line leaves out the hyperfine field of that order, which would split it.", "The remaining notes are on the crystal's structure and ground state.", "r²SCAN puts the magnetic metals Cr, Fe and Co too low in energy beside many of their compounds, so one that has been made can seem unstable, most of all where that element is among its competing phases.", "r²SCAN can give a metal moments that are too large, or that the real one lacks, and can choose the wrong order."], "caution": "Some of these results are doubtful; see the notes after them.", "values": {"sites": {"Mo1": {"Vzz_1e21_V_per_m2": 7.74, "asymmetry": 0.23, "isotope": "95Mo", "quadrupole_coupling_size_MHz": 4.12, "highest_NQR_line_MHz": 1.22}, "Mo2": {"Vzz_1e21_V_per_m2": 9.17, "asymmetry": 0.25, "isotope": "95Mo", "quadrupole_coupling_size_MHz": 4.88, "highest_NQR_line_MHz": 1.45}, "Cr": {"Vzz_1e21_V_per_m2": 1.7, "asymmetry": 0.8, "isotope": "53Cr", "quadrupole_coupling_size_MHz": 6.17, "highest_NQR_line_MHz": 3.4}, "Ga": {"Vzz_1e21_V_per_m2": -1.49, "asymmetry": 0.24, "Vzz_axis": "at 66° to its shortest bond (to Cr)", "isotope": "69Ga", "quadrupole_coupling_size_MHz": 6.15, "highest_NQR_line_MHz": 3.1}}}, "structure": {"cell": {"a": 4.904, "b": 6.813, "c": 6.858}, "sites": [["Mo", "4a", 0, 0, 0], ["Mo", "4b", 0.25, 0.1242, 0.3696], ["Cr", "4b", 0.25, 0.3735, 0.118], ["Ga", "4b", 0.25, 0.2422, 0.7465]], "relaxed_in": "r²SCAN", "starting_structure": "a calculated one from the Open Quantum Materials Database"}, "ground_state": {"method": "r²SCAN", "program": "dft", "energy_above_hull_meV_per_atom": 99, "magnetic_order": "antiferromagnetic"}, "notes_on_the_results": {"notes": ["By Löwdin's projections, Ga's p orbital along the axis of Vzz holds 0.86 electrons, and the two across it 0.86 each on average. These counts move charge from anions to cations, so they compare only between sites with like neighbours, and to about 0.03 electron. In our tests an imbalance of under 0.2 electron followed the gradient poorly.", "At Mo1, Mo2 and Cr, a coarser mesh of k-points may change the gradient by up to a quarter, or by 0.04 × 10²¹ V/m² where it is small.", "Where the asymmetry is near 1, Vzz's sign and axis say little."]}, "run_times": {"this_property": ["r²SCAN single point with electric field gradients, 2 runs (8 atoms, spin-polarised): 2.8 min (1,600 k-points) and 7.2 min (3,564 k-points) on 16 vCPUs (AMD EPYC).", "r²SCAN single point (8 atoms, 700 k-points, spin-polarised): 97 s on 16 vCPUs (AMD EPYC).", "Together these used 3.1 vCPU-hours."]}}